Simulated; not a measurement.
{"formula": "NpNBr", "space_group": "R-3m", "property": "refractive index and optical absorption", "method": {"name": "r²SCAN+rVV10 by independent particles, moved to HSE06's gap, without excitons, local fields, phonons or spin–orbit coupling", "program": "dft", "known_error": "We have no test on magnets, and in our tests on 54 other crystals with direct gaps over 1.2 eV, it missed the refractive index measured below the gap by 3% on average."}, "notes": ["Spin–orbit coupling, which is left out, splits a partly filled f shell, and may change the gap and this spectrum markedly.", "The onsets share the error of HSE06's gap. We have no test on such magnets, and in our tests on four magnetic dioxides of actinides HSE06 missed the measured gap by 0.3 eV on average.", "The remaining notes are on the crystal's structure and ground state.", "A partly filled 5f shell has several states in r²SCAN, and a calculation can end in one that is up to 0.1 eV per atom above the lowest, with another gap and another ranking of the magnetic orders.", "The ground state's moments on neptunium are the spins alone, without the orbital moments that spin–orbit coupling brings. The real moments on neptunium, and their order, may be quite different, or they may vanish.", "r²SCAN puts the filled 5f levels of neptunium too high and the empty ones too low, so the real gap may be much wider than r²SCAN's, as it was by 1.5 to 2 eV in our tests of three dioxides.", "The ground state's two gaps alone don't show whether spin–orbit coupling has inverted the bands.", "r²SCAN+rVV10 can choose the wrong magnetic order, or give one to a crystal that really has none."], "caution": "Some of these results are doubtful; see the notes after them.", "values": {"refractive_index_at_long_wavelengths": 2.71, "electronic_permittivity": 7.36, "refractive_index_at_589_nm": 2.98, "refractive_index_at_589_nm_by_polarisation": {"across c": 3.11, "along c": 2.75}, "birefringence_at_long_wavelengths": 0.514, "birefringence_at_589_nm": 0.705, "abbe_number": null, "onset_of_direct_absorption_at_1_per_μm_eV": 1.8, "onset_above_band_gap_eV": 0.0, "onset_of_direct_absorption_at_10_per_μm_eV": 1.83, "direct_absorption_at_589_nm_per_μm": 11, "efficiency_of_an_ideal_solar_cell_0.5_μm_thick_by_direct_absorption_percent": 27.1}, "structure": {"cell": {"a": 3.854, "c": 29.952}, "sites": [["Np", "6c", 0, 0, 0.1195], ["N", "6c", 0, 0, 0.1954], ["Br", "6c", 0, 0, 0.3852]], "relaxed_in": "r²SCAN+rVV10", "starting_structure": "a calculated one from the Alexandria database"}, "ground_state": {"method": "r²SCAN+rVV10", "program": "dft", "energy_above_hull_meV_per_atom": 48, "magnetic_order": "antiferromagnetic"}, "notes_on_the_results": {"notes": ["Every transition is moved up by 1.25 eV, which makes the least direct gap 1.80 eV, as in HSE06. That is also its band gap.", "The transition across r²SCAN+rVV10's least direct gap is weak: its Kane energy 2|p|²/m is 0.33 eV, as a mean over polarisations (0.49 across c and 0.00 along c). Several states lie at each end, and the Kane energy is summed over those at one end. No transition at that point up to 3.0 eV higher has a mean Kane energy of 1 eV. But absorption is strong just above that gap, so the transition across the least direct gap doesn't describe the edge.", "Some polarisation reaches 1 per μm at 1.80 eV, and at 2.25 eV all of them do, a spread of 0.45 eV. By axis, it is first reached at 1.80 eV across c and 2.16 eV along c.", "Up to 9 eV, the mean ε₂, smoothed by 0.1 eV, has peaks of 6.8 at 2.4 eV and 5.0 at 6.2 eV.", "Light of 589 nm lies above the direct gap, so the index there is the real part of a complex one, which we haven't tested and which can change fast with the wavelength. The mean index doesn't rise from 656 nm to 486, where it is 3.40 and 2.52, so it has no Abbe number.", "Sunlight (AM1.5G) offers 19.6 mA/cm² above the band gap of 1.80 eV, of which a film 500 nm thick on a mirror, with no reflection at its front, absorbs 19.6. With only the radiative loss of a perfect absorber with that gap, a film's efficiency would be 27.1%. That is as uncertain as the absorption near the edge.", "The shift exceeds the gap that it corrects, so the strength of the absorption near the edge is uncertain. Where that absorption is strong, the index is uncertain too, even at long wavelengths. In a magnet one shift for all transitions is crude, and those within an ion's own shell, which colour many such crystals, are missing. Its magnetic order, with its orbitals, has less symmetry than the given structure, and so adds to any difference between polarisations. Domains, or warmth, would average that part out. Local fields would lower the index and the absorption most for light polarised perpendicular to its layers. In our tests on four layered semiconductors, that index less the one within the layers was 0.2 to 0.6 too high, so a large birefringence may be half the real one, and a small one many times too small or of the wrong sign. With Np, spin–orbit coupling could lower the edge by anything from almost nothing to about 1.2 eV, and no value from this spectrum is corrected for that. If p, d or f levels of Np form a band edge, spin–orbit coupling mixes them, which can brighten a weak or forbidden transition, though not one that parity forbids, and can shrink the spread between polarisations. r²SCAN+rVV10 misplaces the f levels of Np, so the transitions from or to them are unreliable.", "The order of its spins splits polarisations that the given structure makes alike, so the spread of the onsets is unsure, and the birefringence may owe something to that order.", "The remaining notes are on the crystal's structure and ground state.", "The crystal lies 48 meV per atom above another structure of this formula, one built by analogy with a form of UNBr, in space group P4/nmm.", "A distortion to a lower symmetry strains the crystal by up to 1.3% and shifts atoms by up to 0.05 Å, which is averaged out in the structure that is given."]}, "run_times": {"this_property": ["HSE06 single point with band energies, 2 runs (12 atoms, 36 k-points, bands at 5 k-points, spin-polarised): 8.9 to 10 min each on 16 vCPUs (Intel Xeon).", "PBEsol+U single point, with its SCF unconverged (12 atoms, 16 k-points, spin-polarised): 32 s on 4 vCPUs (Intel Xeon).", "PBEsol+U single point, 2 runs (12 atoms, 16 k-points, spin-polarised): 14 s to 2.2 min each on 4 vCPUs (Intel Xeon).", "PBEsol+U search for the lowest filling of the orbitals (12 atoms, 16 k-points, spin-polarised, light settings): 7.3 min on 4 vCPUs (Intel Xeon).", "r²SCAN+rVV10 single point with independent-particle optics, 2 runs (12 atoms, 392 k-points, spin-polarised): 7.2 min (1 k-point for the optics, 66 empty bands) and 23 min (97 empty bands, k·p interpolation between the k-points) on 16 vCPUs (Intel Xeon).", "Together these used 14 vCPU-hours."]}}